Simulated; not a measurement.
{"formula": "C18H10N4", "space_group": "C2/c", "property": "band gap", "method": {"name": "HSE06, without phonons or spin–orbit coupling, but for the values that name the coupling", "program": "dft", "known_error": ""}, "notes": ["HSE06's band edges were sought on its k-mesh, at points where the ground state's bands lie at or near their edges, and where its own levels pointed to a narrower gap. So a place that symmetry doesn't fix is usually taken from those bands, and is only rough.", "Coordinates of k are in the reciprocal axes of the conventional cell."], "values": {"band_gap_eV": 3.91, "gap_type": "indirect", "valence_top_at": "Γ", "conduction_bottom_at": "near k = (0, 0.47, 0)", "least_direct_gap_eV": 4.05, "least_direct_gap_at": "near k = (0, 0.29, 0)", "band_gap_with_spin_orbit_eV": 3.91}, "structure": {"cell": {"a": 25.661, "b": 6.617, "c": 7.979, "beta": 99.32}, "sites": [["C", "8f", 0.0217, 0.2365, 0.486], ["C", "8f", 0.0241, 0.272, 0.3144], ["C", "8f", 0.0672, 0.2218, 0.6057], ["C", "8f", 0.0742, 0.2968, 0.2685], ["C", "8f", 0.1165, 0.2429, 0.5566], ["C", "8f", 0.1198, 0.2815, 0.3873], ["C", "8f", 0.1595, 0.2183, 0.8598], ["C", "8f", 0.167, 0.206, 0.6827], ["C", "8f", 0.2106, 0.3383, 0.6567], ["H", "8f", 0.0161, 0.2136, 0.9733], ["H", "8f", 0.0642, 0.1905, 0.7371], ["H", "8f", 0.0783, 0.3278, 0.1383], ["H", "8f", 0.1579, 0.2975, 0.3463], ["H", "8f", 0.1803, 0.0503, 0.6637], ["N", "8f", 0.1528, 0.2265, 0.9989], ["N", "8f", 0.2452, 0.4395, 0.633]], "relaxed_in": "r²SCAN+rVV10", "starting_structure": "a measured one from the Crystallography Open Database"}, "ground_state": {"method": "r²SCAN+rVV10", "program": "dft", "energy_above_hull_meV_per_atom": 322, "band_gap_eV": 3.25, "magnetic_order": "none"}, "notes_on_the_results": {"notes": ["Spin–orbit coupling doesn't change the gap in r²SCAN on this structure, and so is taken not to change HSE06's.", "The remaining notes are on the crystal's structure and ground state.", "Its volume ends 8% smaller and its cell's b ends 7% shorter than in the measured structure from which it began. The calculation leaves out thermal and zero-point expansion."]}, "run_times": {"this_property": ["HSE06 single point with band energies (64 atoms, 9 k-points, bands at 7 k-points): 31 s on 16 vCPUs (AMD EPYC).", "r²SCAN single point, 2 runs (64 atoms): 9 s (15 k-points) and 30 s (64 k-points) on 16 vCPUs (Intel Xeon).", "r²SCAN single point with band energies, 3 runs (64 atoms, 15 k-points): from 15 s (bands at 19 k-points) to 33 s (bands at 38 k-points) on 16 vCPUs (Intel Xeon), summing to 75 s.", "r²SCAN+SOC single point with band energies (64 atoms, 15 k-points, with a search for the band edges over many further k-points): 23 s on 16 vCPUs (AMD EPYC).", "Together these used 45 vCPU-minutes.", "Of these, the runs added for a study of the band edges with spin–orbit coupling (methods run: r²SCAN, r²SCAN+SOC) used 37 vCPU-minutes.", "A calculation may also rest on runs that weren't added for it."]}}